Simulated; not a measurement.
{"formula": "MgAg2Ga2", "space_group": "R-3m", "property": "relaxed structure and formation energy", "method": {"name": "r²SCAN", "program": "dft", "known_error": "On alloys and other crystals with few anions or none in our tests, it missed measured formation enthalpies by 0.05 eV per atom and volumes by 1.5% on average. Its competing phases and elements may have used any of our builds. Put on one zero, their energies agreed within 0.13 meV per atom in nine of ten, but about one magnetic run in fifty ended in another state."}, "notes": ["A learned potential took the relaxation's first steps, and DFT finished it. No distortion of lower symmetry was looked for, except any that an order of spins or orbitals brings, so the crystal may be unstable against one.", "The hull is built from a list of measured and predicted phases of these elements, in the same method. Most of those were relaxed by a learned potential and then loosely by DFT, which in a few left the potential's cell as it was.", "In our tests the cohesive energies of 22 transition metals missed by 0.4 eV per atom on average, and a compound carries its elements' errors in proportion.", "The states at the Fermi level are averaged over about 0.1 eV.", "The formation energy is relative to hcp Mg, fcc Ag and α-Ga.", "Our list of phases has no other structure of this formula, so none was compared."], "values": {"formation_energy_eV_per_atom": -0.004, "energy_above_hull_meV_per_atom": 98, "cohesive_energy_eV_per_atom": 2.63, "band_gap_eV": 0.0, "states_at_fermi_level_per_eV_per_atom": 0.27, "unenhanced_sommerfeld_coefficient_mJ_per_K2_per_mol_of_atoms": 0.64, "density_g_per_cm3": 7.1, "volume_Å3_per_atom": 17.74, "magnetic_order": "none", "dimensions_of_bonding": 3, "is_polar": false, "nearest_neighbours_Å": {"Ga–Ga": 2.68, "Ag–Ga": 2.71, "Mg–Ga": 2.86}, "neighbours": {"Mg": "6 Ga at 2.86 Å and 8 Ag (2 at 3.14 and 6 at 3.19 Å)", "Ag": "4 Ga (3 at 2.71 and 1 at 2.96 Å), 3 Ag at 2.94 Å and 4 Mg (1 at 3.14 and 3 at 3.19 Å)", "Ga": "1 Ga at 2.68 Å, 4 Ag (3 at 2.71 and 1 at 2.96 Å) and 3 Mg at 2.86 Å"}, "lowest_mixture_of_other_formulas": [{"formula": "Mg2Ga5", "space_group": "I4/mmm", "share_of_atoms": 0.438, "formation_energy_eV_per_atom": -0.137, "structure_is_from": "the Materials Project"}, {"formula": "Mg2Ag6Ga", "space_group": "P4_2/mnm", "share_of_atoms": 0.338, "formation_energy_eV_per_atom": -0.114, "structure_is_from": "Alexandria"}, {"formula": "Ag7Ga2", "space_group": "P-62m", "share_of_atoms": 0.225, "formation_energy_eV_per_atom": -0.014, "structure_is_by_analogy": true}], "energy_above_that_mixture_meV_per_atom": 98}, "structure": {"cell": {"a": 4.543, "c": 14.888}, "sites": [["Mg", "3a", 0, 0, 0], ["Ag", "6c", 0, 0, 0.2112], ["Ga", "6c", 0, 0, 0.4099]], "relaxed_in": "r²SCAN", "before_relaxation": {"source": "a calculated one from the Alexandria database", "space_group": "R-3m", "cell": {"a": 4.7, "c": 14.378}, "sites": [["Mg", "3a", 0, 0, 0], ["Ag", "6c", 0, 0, 0.2067], ["Ga", "6c", 0, 0, 0.4062]]}}, "notes_on_the_results": {"notes": ["No lower state came from starting with parallel spins."]}, "run_times": {"relaxation_and_ground_state": ["The learned potential PET-MAD, first guess at the structure, which DFT may not use (5 atoms): 12 s on 4 vCPUs (AMD EPYC).", "r²SCAN single point, 5 runs (5 atoms): from 4 s (432 k-points, light settings) to 13 s (432 k-points, spin-polarised, light settings) on 4 vCPUs (Intel Xeon), summing to 38 s.", "r²SCAN relaxation (5 atoms, 448 k-points, 8 steps): 14 s on 4 vCPUs (Intel Xeon).", "r²SCAN relaxation (5 atoms, 11×11×11 k-mesh, 4 steps): 6 s on 16 vCPUs (Intel Xeon).", "r²SCAN single point with band energies (5 atoms, 675 k-points, bands at 264 k-points): 11 s on 4 vCPUs (Intel Xeon).", "Together these used 6.6 vCPU-minutes."]}}